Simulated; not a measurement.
{"formula": "Ba4OBr6", "space_group": "P6_3mc", "property": "dielectric response", "method": {"name": "r²SCAN perturbation theory for the field, and r²SCAN+rVV10 finite displacements for the vibrations, at 0 K", "program": "dft", "known_error": "In our tests against measurements, in r²SCAN, electronic permittivities of main-group and closed-shell compounds were typically 4% too high (65 crystals), and static ones under 20 were 4% off (85, mostly measured at room temperature)."}, "notes": ["The indices and the reflectance, at normal incidence, hold well below the gap and above the vibrations, and the polarisability is by Clausius and Mossotti's relation. A single permittivity is a mean over directions, and the single index and the reflectance follow from the mean electronic permittivity. The principal indices are listed lowest first, and the birefringence is their spread.", "Tensors have x along a and y in the plane of a and b, and a Born tensor is that of the atom at its site's listed position, with a row for each direction of the field. An element's sites are numbered in the structure's order.", "The listed frequencies are harmonic, at Γ and transverse, with each degenerate set given once. Stability away from Γ wasn't calculated.", "The static permittivity is for a cell that keeps its shape, so it leaves out any part from a piezoelectric strain.", "The remaining notes are on the crystal's structure and ground state.", "The gap of a halide in r²SCAN+rVV10 is typically 25 to 35% too narrow, by our tests."], "values": {"static_permittivity": 7.84, "electronic_permittivity": 3.31, "ionic_permittivity": 4.52, "refractive_index": 1.82, "principal_refractive_indices": [1.818, 1.818, 1.825], "birefringence": 0.006, "reflectance_below_the_gap": 0.085, "electronic_polarisability_Å3_per_formula_unit": 37.7, "static_permittivity_tensor": [[7.67, 0, 0], [0, 7.67, 0], [0, 0, 8.17]], "electronic_permittivity_tensor": [[3.31, 0, 0], [0, 3.31, 0], [0, 0, 3.33]], "born_charges_e": [{"site": "Ba1", "mean": 2.6, "tensor": [[2.36, 0, 0], [0, 2.36, 0], [0, 0, 3.09]]}, {"site": "Ba2", "mean": 2.6, "tensor": [[2.67, -0.02, -0.2], [-0.02, 2.64, 0.11], [-0.2, 0.12, 2.49]]}, {"site": "O", "mean": -2.62, "tensor": [[-2.6, 0, 0], [0, -2.6, 0], [0, 0, -2.66]]}, {"site": "Br1", "mean": -1.28, "tensor": [[-1.19, -0.23, -0.14], [-0.23, -1.46, 0.08], [-0.13, 0.07, -1.2]]}, {"site": "Br2", "mean": -1.31, "tensor": [[-1.31, 0.12, -0.08], [0.12, -1.18, 0.04], [-0.08, 0.05, -1.44]]}], "infrared_active_frequencies_cm-1": [52, 61, 72, 76, 89, 89, 92, 93, 99, 106, 106, 109, 115, 132, 148, 302, 315], "permittivity_that_each_adds": [0.02, 0.06, 0.24, 0.05, 0.13, 0.06, 1.18, 0.03, 0.79, 0.27, 0.09, 0.35, 0.24, 0.34, 0.0, 0.24, 0.42], "other_optical_frequencies_cm-1": [40, 51, 53, 59, 59, 60, 68, 69, 77, 80, 85, 88, 88, 99, 105, 113, 114, 117, 119, 128, 130, 134, 152, 304, 318], "highest_polar_longitudinal_frequency_cm-1": 347}, "structure": {"cell": {"a": 10.326, "c": 7.861}, "sites": [["Ba", "2b", "1/3", "2/3", 0], ["Ba", "6c", 0.1989, 0.8011, 0.4179], ["O", "2b", "1/3", "2/3", 0.3189], ["Br", "6c", 0.1413, 0.8587, 0.0228], ["Br", "6c", 0.4703, 0.5297, 0.7106]], "relaxed_in": "r²SCAN+rVV10", "starting_structure": "a calculated one from the Materials Project"}, "ground_state": {"method": "r²SCAN+rVV10", "program": "dft", "energy_above_hull_meV_per_atom": 0, "magnetic_order": "none"}, "notes_on_the_results": {"notes": ["Of the 4.52 that the ions add to the mean permittivity, 1.18 comes from the vibration at 92 cm⁻¹ (kinetic energy 67% Br and 33% Ba), 0.79 from that at 99 cm⁻¹ (53% Br and 47% Ba) and 0.42 from that at 315 cm⁻¹ (96% O). The lowest vibration that adds 0.1 or more is at 72 cm⁻¹ (90% Br), and adds 0.24. The polar vibrations' mean frequency, weighted by what each adds and taken over inverse squares, is 104 cm⁻¹.", "The lowest optical vibration's kinetic energy is 54% Ba and 46% Br, and the highest one's 96% O."]}, "run_times": {"this_property": ["r²SCAN+rVV10 finite-difference Γ-point phonons with their ground state (22 atoms, 3×3×3 k-mesh): 1.7 min on 16 vCPUs (AMD EPYC).", "r²SCAN DFPT permittivity and Born charges with their ground state (22 atoms, 3×3×3 k-mesh, further k-points of its own for the field's response): 23 s on 16 vCPUs (AMD EPYC).", "Together these used 33 vCPU-minutes."]}}